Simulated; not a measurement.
{"material": "amorphous Y₆₂Mg₃₈ oxide", "family": "amorphous high-κ oxides", "design": {"base": "Y", "second": "Mg", "second_percent": 38, "third": null, "third_percent": 0, "fourth": null, "fourth_percent": 0, "nitrogen": 0}, "nominal_atomic_percent": {"Mg": 16.45, "O": 56.71, "Y": 26.84}, "method": "The learned potential PET-MAD-S 1.6 cooled 6 melts of about 97 atoms (starting temperature 3600 to 4000 K) at 80 to 88 K/ps, with its pressure corrected to DFT's, to 45% of their starting temperature, and then to 300 K in a few ps. r²SCAN+rVV10 then relaxed each glass's atoms and volume at 0 K. Springs kept the hot anions from pairing. So fast a quench leaves more disorder than a real glass has, and the composition may really crystallise or unmix. VASP then calculated the cells in r²SCAN+rVV10 at one k-point, without spin. A cell counts as relaxed if no force is over 0.15 eV/Å. A learned potential proposes how the ions follow a strain or a field, and directions in which it slides are pinned. That can leave one cell's modulus a fifth too high. The moduli are Voigt's averages, an upper bound. Neighbours are counted within 1.32 times the cation's usual distance to its three nearest anions, and their means are over the cations. The mean bond length averages each kind of bond's median. The formation energy is from the elements' crystals and molecules, whose runs had their own cutoff and k-meshes, with no correction. The electrons' responses are plain r²SCAN's. The spectrum is of independent electrons on a finer mesh, with the empty bands raised by HSE06's shift. Tauc's line is fitted where α is 30,000 to 200,000 per cm, and no gap is given where it ends well below the cells' lowest transitions. The index is at 633 nm, from ε∞ in a finite field, with that spectrum's dispersion.", "check_against_measurements": {"summary": "Against measurements on dense films and bulk glasses of oxides and oxynitrides, this method's mean error, and its root-mean-square error in a change, were: density 1% low and 5% (45 cases); Young's modulus 18% low and 21% (29 cases); index 1% high and 3% (34 cases); dielectric constant κ 3% low and 37% (76 cases); Tauc gap 13% low and 23% (31 cases, and 1 with no value). Over amorphous materials of all sorts, they were 1% high and 2% for 50 bond lengths, and 1% high and 13% for 53 coordination numbers. No formation energy or thermal conductivity was compared.", "properties": {"density": {"bar": "met", "least_change_taken_as_resolved": "12%"}, "Young's modulus": {"bar": "missed, with an error in a change of 21% (23% among films), against a bar of 11% and 64% for predicting no change", "least_change_taken_as_resolved": "26%"}, "refractive index": {"bar": "missed, with an error in a change of 4.1% among films, against a bar of 3.5% and 19% for predicting no change", "least_change_taken_as_resolved": "7%"}, "dielectric constant κ": {"bar": "missed, with an error in a change of 37% (45% among films), against a bar of 15% and 90% for predicting no change", "least_change_taken_as_resolved": "57%"}, "Tauc gap": {"bar": "missed, with an error in a change of 23%, against a bar of 9% and 39% for predicting no change", "least_change_taken_as_resolved": "26%"}, "mean bond length": {"bar": "missed, with an error in a change of 2.7% among films, against a bar of 2% and 22% for predicting no change", "least_change_taken_as_resolved": "4%"}, "mean coordination number": {"bar": "missed, with an error in a change of 13% (15% among films), against a bar of 10% and 69% for predicting no change", "least_change_taken_as_resolved": "17%"}}}, "density_g_per_cm3": {"mean": 4.513, "standard_error": 0.034, "cells": 6}, "youngs_modulus_gpa": {"mean": 110.768, "standard_error": 4.159, "cells": 6}, "refractive_index": {"mean": 1.915, "standard_error": 0.007, "cells": 4}, "static_dielectric_constant": {"mean": 15.939, "standard_error": 0.666, "cells": 4}, "tauc_gap_ev": {"mean": 4.893, "standard_error": 0.071, "cells": 4}, "mean_coordination": {"mean": 5.488, "standard_error": 0.046, "cells": 6}, "mean_bond_length_angstrom": {"mean": 2.191, "standard_error": 0.005, "cells": 6}, "formation_energy_ev_per_atom": {"mean": -3.454, "standard_error": 0.004, "cells": 6}, "reuss_lower_bound_on_youngs_modulus_gpa": 99.844, "neighbours": {"Mg": {"O": {"number": 4.625, "median_distance_angstrom": 2.001}}, "O": {"Mg": {"number": 1.345, "median_distance_angstrom": 2.001}, "Y": {"number": 2.845, "median_distance_angstrom": 2.281}}, "Y": {"O": {"number": 6.019, "median_distance_angstrom": 2.281}}}, "spectrum": {"note": "Near and below the gap it includes the defect states that so fast a quench leaves.", "photon_energy_ev": [3.9, 4.4, 4.9, 5.4, 5.9, 6.4, 6.9, 7.4, 7.9], "epsilon_2": [0.0, 0.0, 0.025, 0.18, 0.524, 0.993, 1.847, 2.785, 3.66]}, "notes_on_the_results": {"remarks": ["HSE06's highest filled and lowest empty levels at Γ, which may be a defect's, lie 4.65, 4.92, 4.74, 4.74 eV apart in the cells. It puts the six levels on each side of the gap 1.07 eV further apart, on average, than r²SCAN does.", "Tauc's line is fitted to the cells' mean r²SCAN spectrum of independent electrons, raised by that much, where α is 30,000 to 200,000 cm⁻¹. α first reaches 10,000 cm⁻¹ at 5.10 eV and 100,000 cm⁻¹ at 6.25 eV.", "The cells' own indices are 1.900, 1.929, 1.905, 1.925, and those cells' mean density is 4.533 g/cm³."]}, "run_times": ["melt and quench on the learned potential PET-MAD-S 1.6 (with VASP's single points, to correct its pressure), 6 runs (97 atoms): 4,344 to 6,273 s each on 4 vCPUs (AMD EPYC).", "r²SCAN+rVV10 relaxation in VASP, 6 runs (97 atoms): 397 to 1,404 s each on 16 vCPUs (AMD EPYC, Intel Xeon).", "r²SCAN response to a field in VASP, 4 runs (97 atoms): 1,897 to 2,351 s each on 16 vCPUs (AMD EPYC).", "r²SCAN+rVV10 force constants in VASP, 4 runs (97 atoms): 559 to 736 s each on 16 vCPUs (AMD EPYC).", "r²SCAN+rVV10 elastic constants in VASP, 6 runs (97 atoms): 929 to 1,913 s each on 16 vCPUs (AMD EPYC).", "HSE06 levels in VASP, 4 runs (97 atoms): 288 to 474 s each on 16 vCPUs (AMD EPYC).", "r²SCAN optical spectrum in VASP, 4 runs (97 atoms): 570 to 1,049 s each on 16 vCPUs (AMD EPYC)."]}